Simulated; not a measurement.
{"formula": "VMnNi6", "space_group": "P4/mmm", "property": "orbital make-up of the electronic states", "method": {"name": "r²SCAN, with Löwdin's projections of the states", "program": "our DFT code", "known_error": "In our tests on 61 crystals, our DFT code and VASP agreed within 0.05 eV on a centre and 1 point on a share nine times in ten, but another choice of orbitals often changes a share by 10 to 60% of itself, and typically moves a centre by 0.1 eV, or by 0.3 for an early metal's d and 0.7 for a metal's p."}, "notes": ["Our DFT code projects the states on free atoms' orbitals, made orthogonal by Löwdin's method, and our own script averages over energy, so counts and shares are approximate.", "A shell's centre is the mean energy of the middle 80% of its filled states, over all its element's atoms, and its marks are the means around their 10% and 90% points. Its count includes its share of the bonds, so a formally empty shell has one too.", "Energies are from the Fermi level, and states are counted down to −12 eV, or −17 for V 3d. A shell may have gaps between its marks, so its centre is a mean and needn't be a level. Weight in a distant band can pull a mark far out, and the centre too.", "Densities of states are of both spins, and are converged to about 5%, except beside narrow peaks and in dips. Those at the Fermi level are averaged over about 0.1 eV, so beside a steep edge they take in its tail.", "The rest of the states lies in shells that aren't named, such as most elements' outer s, or in no orbital, as between the atoms. Most metals' empty p shells aren't projected on, so their neighbours' counts and shares take in part of that weight.", "The remaining notes are on the crystal's structure and ground state.", "r²SCAN can give a metal moments that are too large, or that the real one lacks, and can choose the wrong order."], "structure": {"cell": {"a": 3.535, "c": 7.057}, "sites": [["V", "1a", 0, 0, 0], ["Mn", "1b", 0, 0, 0.5], ["Ni", "1c", 0.5, 0.5, 0], ["Ni", "1d", 0.5, 0.5, 0.5], ["Ni", "4i", 0, 0.5, 0.2426]], "relaxed_in": "r²SCAN", "starting_structure": "a calculated one from the Alexandria database"}, "values": {"filled_shells": {"V 3d": {"electrons_per_atom": 3.9, "centre_eV": -2.89, "lower_mark_eV": -4.9, "upper_mark_eV": -0.9}, "Mn 3d": {"electrons_per_atom": 5.6, "centre_eV": -2.81, "lower_mark_eV": -4.7, "upper_mark_eV": -0.9}, "Ni 3d": {"electrons_per_atom": 8.8, "centre_eV": -2.24, "lower_mark_eV": -4.1, "upper_mark_eV": -0.8}}, "states_at_the_fermi_level_per_eV_per_atom": 0.61, "mean_states_per_eV_per_atom_in_ranges_from_the_fermi_level": {"−1.5 to 0 eV": 1.59, "−0.3 to 0 eV": 0.68, "0 to 0.3 eV": 0.4, "0 to 1.5 eV": 0.91}, "shares_at_the_fermi_level_percent": {"Ni 3d": 82, "V 3d": 8, "Mn 3d": 3, "the rest": 6}, "states_at_the_fermi_level_per_eV_per_atom_of_its_element": {"V 3d": 0.4, "Mn 3d": 0.17, "Ni 3d": 0.66}}, "ground_state": {"method": "r²SCAN", "program": "our DFT code", "energy_above_hull_meV_per_atom": 10, "magnetic_order": "ferromagnetic"}, "notes_on_the_results": {"notes": ["Within 1.5 eV of the Fermi level the density of states, per eV and atom and averaged over about 0.1 eV, is highest (2.51) at −1.25 eV. Within 1.5 eV of the Fermi level it is lowest (0.36) at +0.20 eV."]}, "run_times": {"this_property": ["Our DFT code, r²SCAN single point with density of states (8 atoms, 500 k-points, 3,610-point k-mesh for the density of states, spin-polarised): 35 s on 16 vCPUs (AMD EPYC)."]}}